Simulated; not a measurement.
{"formula": "Sc3RuGa2AlGe2", "space_group": "Amm2", "property": "optical response and colour of a metal", "method": {"name": "r²SCAN", "program": "dft", "known_error": "In our tests on 21 metals, its reflectance near 633 nm missed the measured one by 4 percentage points in the median, but by 19 to 28 in copper, TiN and AuAl₂, and in an earlier test by 38 in VN."}, "notes": ["The spectrum is that of independent particles, without local fields or spin–orbit coupling. The free electrons' damping isn't calculated, but taken as 0.1 eV. The transitions between bands are smeared by 0.1 eV, and their lifetimes, which would smooth peaks and dips, are left out.", "A reflectance is a flat surface's at normal incidence, and the colour is that of its mirror reflection in daylight. They and ε are means over polarisations. The film is free-standing and has that mean ε, and the sunlight is AM1.5G. The sphere is far smaller than the wavelength, and a value for a range is a mean over photon energy.", "The lowest plasmon is taken as the first energy at which ε₁ rises through zero with an ε₂ under 2, or under 5 if that zero is sharp. The strongest peak of energy loss can lie far higher. Over 8 eV ε₁ often grazes zero, so the plasmon can be many eV wide, and another zero could have counted. Its energy hasn't been tested against measurement."], "values": {"unscreened_plasma_energy_of_free_electrons_eV": 2.14, "least_unscreened_plasma_energy_over_polarisations_eV": 1.86, "polarisation_of_plasmon_and_onset": "along a", "lowest_plasmon_eV": 16.07, "interband_onset_eV": null, "reflectance_percent": {"450 nm": 53, "550 nm": 46, "633 nm": 49, "650 nm": 49}, "permittivity_at_633_nm": {"ε1": 12, "ε2": 20}, "interband_ε2": {"0.5 eV": 17, "0.75 eV": 21, "1 eV": 23, "1.25 eV": 19, "1.5 eV": 18, "2 eV": 20, "3 eV": 21, "5 eV": 11}, "colour_CIELAB": {"L*": 75, "a*": 2, "b*": -5, "C*": 6}, "sunlight_absorbed_by_an_opaque_piece_percent": 50, "daylight_through_a_10_nm_film_percent": 22, "width_of_hyperbolic_range_eV": 0.0, "absorption_of_a_small_sphere_in_water_um2_per_um3": {"400 to 700 nm": 8.8, "700 to 1350 nm": 3.7}, "mean_interband_ε2_from_800_to_2500_nm": 20}, "structure": {"cell": {"a": 4.079, "b": 11.568, "c": 6.619}, "sites": [["Sc", "2a", 0, 0, 0], ["Sc", "4d", 0, 0.2091, 0.3749], ["Ru", "2a", 0, 0, 0.5801], ["Ga", "4e", 0.5, 0.12, 0.6986], ["Al", "2b", 0.5, 0, 0.3518], ["Ge", "4e", 0.5, 0.1648, 0.0842]], "relaxed_in": "r²SCAN", "starting_structure": "a calculated one from the Open Quantum Materials Database"}, "ground_state": {"method": "r²SCAN", "program": "dft", "energy_above_hull_meV_per_atom": 5, "magnetic_order": "none"}, "notes_on_the_results": {"notes": ["The free electrons' plasma energy is 2.14 eV (2.5 along a, 1.9 along b and 2.0 along c). The plasmon is given for light polarised along a, where the crystal conducts best. That polarisation's ε₁ first rises through zero at 0.54 eV, but with an ε₂ of 22 that is too damped to count as a plasmon. The lowest zero that is sharp, or has little loss, is the plasmon at 16.07 eV.", "Up to 8 eV, the mean ε₂ of the transitions between bands has local peaks of 24 at 1.0 eV, 21 at 1.8 eV and 25 at 2.7 eV. For light polarised along a, the ε₂ of the transitions between bands is already over 1 at 0.3 eV, the lowest energy that is looked at, so no onset is given. A clear window, in which it stays under 1 just above the plasmon, is looked for only where the plasmon lies under 5 eV.", "At 633 nm, depending on the polarisation, it reflects 50% along a, 50% along b and 48% along c, a contrast of 2 points.", "The absorption of a small sphere of it in water has no strong, clear peak between 0.5 and 5 eV, but rises to 50 μm² per μm³ by 5 eV. The sphere's plasmon needs ε₁ near −3.5 and a small ε₂.", "From 0.33 eV to 0.53 eV, ε₁ is negative for one polarisation and positive for another, and that is the widest of several such stretches. But to count as hyperbolic it has to be larger in size than ε₂ in both, and no such range is 0.05 eV wide. Within that stretch it comes nearest at 0.39 eV, where ε is −14 + 34i along a, 9.9 + 22i along b and 8.5 + 22i along c."]}, "run_times": {"this_property": ["r²SCAN single point with independent-particle optics (9 atoms, 420 k-points, 210-point k-mesh for the optics, 122 bands, k·p interpolation between the k-points): 94 s on 4 vCPUs (AMD EPYC)."]}}